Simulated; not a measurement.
{"material": "amorphous In₄₆Sn₂₇Ga₁₄Zn₁₃ oxide", "family": "amorphous oxide semiconductors", "design": {"base": "In", "second": "Sn", "second_percent": 27, "third": "Zn", "third_percent": 13, "fourth": "Ga", "fourth_percent": 14}, "nominal_atomic_percent": {"Ga": 5.45, "In": 17.9, "O": 61.09, "Sn": 10.51, "Zn": 5.06}, "method": "One cell of this glass, which learned potentials quenched from the melt and DFT then relaxed. One cell's values scatter about the glass's. Springs kept the hot anions from pairing. So fast a quench leaves more disorder than a real glass has, and the composition may really crystallise or unmix. VASP then calculated the cells in r²SCAN+rVV10 at one k-point, without spin. A cell counts as relaxed if no force is over 0.15 eV/Å. A learned potential proposes how the ions follow a strain or a field, and directions in which it slides are pinned. That can leave one cell's modulus a fifth too high. The moduli are Voigt's averages, an upper bound. Neighbours are counted within 1.32 times the cation's usual distance to its three nearest anions, and their means are over the cations. The mean bond length averages each kind of bond's median. The formation energy is from the elements' crystals and molecules, whose runs had their own cutoff and k-meshes, with no correction. The electrons' responses are plain r²SCAN's. ε∞ is from our DFT code, by perturbation theory on a 3×3×3 mesh, with the cells as VASP had relaxed them. The ions' part of κ is VASP's, with Born charges from a finite field at one k-point. The spectrum is VASP's, of independent electrons on a 3×3×3 mesh, with the empty bands raised by HSE06's shift. Tauc's line is fitted where α is 30,000 to 200,000 per cm, and no gap is given where it ends well below the cells' lowest transitions. The index is at 633 nm, from our DFT code's ε∞, with that spectrum's dispersion.", "check_against_measurements": {"summary": "Against measurements on dense films and bulk glasses of oxides and oxynitrides, this method's mean error, and its root-mean-square error in a change, were: density 1% low and 5% (45 cases); Young's modulus 18% low and 21% (29 cases); index 1% high and 3% (34 cases); dielectric constant κ 3% low and 37% (76 cases); Tauc gap 13% low and 23% (31 cases, and 1 with no value). Over amorphous materials of all sorts, they were 1% high and 2% for 50 bond lengths, and 1% high and 13% for 53 coordination numbers. No formation energy or thermal conductivity was compared. Those cases had ε∞ from VASP's finite field at one k-point, so the index and κ with our DFT code's ε∞ haven't been compared with measurements.", "properties": {"density": {"bar": "met", "least_change_taken_as_resolved": "12%"}, "Young's modulus": {"bar": "missed, with an error in a change of 21% (23% among films), against a bar of 11% and 64% for predicting no change", "least_change_taken_as_resolved": "26%"}, "refractive index": {"bar": "missed, with an error in a change of 4.1% among films, against a bar of 3.5% and 19% for predicting no change", "least_change_taken_as_resolved": "7%"}, "dielectric constant κ": {"bar": "missed, with an error in a change of 37% (45% among films), against a bar of 15% and 90% for predicting no change", "least_change_taken_as_resolved": "57%"}, "mean bond length": {"bar": "missed, with an error in a change of 2.7% among films, against a bar of 2% and 22% for predicting no change", "least_change_taken_as_resolved": "4%"}, "mean coordination number": {"bar": "missed, with an error in a change of 13% (15% among films), against a bar of 10% and 69% for predicting no change", "least_change_taken_as_resolved": "17%"}}}, "atoms_in_the_cell": {"Ga": 6, "In": 18, "O": 61, "Sn": 10, "Zn": 5}, "density_g_per_cm3": 6.552, "youngs_modulus_gpa": 119.275, "mean_coordination": 5.513, "mean_bond_length_angstrom": 2.082, "formation_energy_ev_per_atom": -1.795, "static_dielectric_constant": 16.344, "refractive_index": 2.141, "bulk_modulus_gpa": 114.865, "shear_modulus_gpa": 44.944, "electronic_dielectric_constant": 4.329, "hse06_gap_between_levels_at_gamma_ev": 2.16, "failures": [], "structure_from_the_learned_potential": {"cubic_cell_side_angstrom": 10.803, "positions_angstrom": {"Ga": [[7.029, 9.222, 4.626], [7.728, 8.08, 1.486], [5.41, 7.074, 6.648], [10.779, 2.765, 6.545], [5.912, 3.855, 6.79], [5.84, 5.3, 0.685]], "In": [[4.671, 10.392, 7.335], [5.05, 1.503, 4.461], [7.816, 10.793, 9.886], [2.356, 7.898, 7.86], [3.221, 8.59, 4.29], [10.748, 10.163, 8.167], [0.246, 2.974, 2.885], [8.216, 4.9, 8.971], [0.561, 3.762, 10.343], [8.302, 6.169, 5.887], [5.747, 5.789, 3.754], [8.461, 0.395, 3.039], [5.966, 7.85, 9.741], [8.997, 5.209, 1.538], [10.721, 7.288, 10.54], [2.439, 0.361, 10.161], [3.58, 3.042, 1.249], [5.62, 10.754, 1.589]], "O": [[2.142, 9.805, 1.149], [6.859, 6.019, 10.051], [1.061, 1.293, 7.472], [6.454, 1.335, 10.784], [10.346, 3.601, 8.302], [9.266, 6.246, 7.746], [4.5, 4.912, 2.178], [4.327, 6.592, 10.558], [5.63, 8.496, 7.812], [0.391, 0.038, 10.022], [8.6, 10.215, 5.027], [3.46, 2.164, 3.239], [8.776, 0.593, 0.858], [5.119, 9.147, 0.418], [2.144, 5.176, 4.104], [8.765, 10.591, 8.056], [10.078, 9.928, 2.687], [4.257, 6.864, 5.084], [3.683, 1.144, 6.045], [4.796, 4.3, 5.265], [6.561, 5.62, 7.054], [4.297, 10.243, 3.345], [1.679, 7.005, 0.829], [1.85, 3.938, 6.87], [7.695, 8.816, 10.544], [0.392, 8.136, 8.706], [3.86, 0.993, 0.882], [1.837, 4.18, 1.45], [3.674, 7.53, 2.473], [6.114, 10.505, 5.629], [4.806, 3.847, 10.532], [7.065, 3.284, 8.381], [1.412, 6.552, 6.384], [1.09, 1.408, 1.828], [1.739, 10.294, 4.059], [3.032, 9.07, 9.436], [9.403, 7.317, 1.416], [3.926, 0.961, 8.801], [9.831, 5.42, 10.3], [6.541, 2.366, 5.746], [6.386, 0.67, 8.166], [10.486, 5.033, 2.991], [6.725, 7.551, 5.225], [6.634, 6.639, 1.961], [1.6, 5.504, 9.238], [2.221, 2.581, 10.004], [4.453, 3.519, 7.949], [7.267, 4.135, 1.197], [0.768, 2.145, 4.899], [10.261, 4.714, 5.802], [3.095, 9.274, 6.388], [9.067, 2.141, 6.17], [3.826, 6.289, 7.574], [7.162, 9.367, 2.744], [9.028, 2.363, 3.227], [7.589, 4.965, 4.342], [9.954, 3.266, 0.957], [0.398, 9.883, 6.158], [9.628, 7.434, 4.843], [6.497, 1.267, 2.927], [1.238, 7.771, 3.891]], "Sn": [[10.611, 9.161, 4.393], [5.493, 2.29, 9.288], [2.666, 0.416, 2.515], [0.317, 5.37, 7.676], [3.296, 8.259, 0.528], [0.327, 6.077, 4.539], [2.612, 5.838, 2.232], [3.123, 5.187, 5.91], [7.713, 0.764, 6.595], [1.8, 0.587, 5.734]], "Zn": [[10.679, 0.068, 1.052], [3.637, 5.15, 9.279], [8.173, 3.188, 4.708], [8.096, 2.43, 1.147], [2.673, 2.522, 8.048]]}}, "structure_relaxed_by_dft": {"cubic_cell_side_angstrom": 10.803, "positions_angstrom": {"Ga": [[7.011, 9.232, 4.618], [7.705, 8.085, 1.473], [5.409, 7.078, 6.636], [10.786, 2.776, 6.564], [5.93, 3.853, 6.79], [5.827, 5.296, 0.661]], "In": [[4.667, 10.397, 7.335], [5.042, 1.527, 4.47], [7.827, 10.796, 9.876], [2.368, 7.885, 7.861], [3.229, 8.593, 4.29], [10.751, 10.136, 8.165], [0.246, 2.976, 2.89], [8.223, 4.898, 8.996], [0.568, 3.77, 10.36], [8.306, 6.179, 5.887], [5.749, 5.781, 3.743], [8.461, 0.401, 3.035], [5.952, 7.859, 9.733], [8.978, 5.216, 1.566], [10.714, 7.301, 10.563], [2.438, 0.364, 10.165], [3.577, 3.044, 1.25], [5.627, 10.763, 1.59]], "O": [[2.149, 9.807, 1.153], [6.84, 6.026, 10.022], [1.063, 1.281, 7.485], [6.456, 1.334, 10.782], [10.345, 3.609, 8.321], [9.258, 6.259, 7.757], [4.495, 4.907, 2.174], [4.317, 6.587, 10.563], [5.626, 8.504, 7.803], [0.39, 0.005, 10.021], [8.596, 10.223, 5.028], [3.455, 2.174, 3.246], [8.769, 0.582, 0.858], [5.118, 9.151, 0.42], [2.145, 5.168, 4.108], [8.77, 10.576, 8.048], [10.074, 9.92, 2.686], [4.251, 6.855, 5.078], [3.675, 1.147, 6.05], [4.801, 4.282, 5.249], [6.568, 5.621, 7.042], [4.302, 10.249, 3.35], [1.675, 7.011, 0.839], [1.842, 3.933, 6.874], [7.694, 8.818, 10.53], [0.4, 8.114, 8.711], [3.87, 0.997, 0.888], [1.838, 4.186, 1.446], [3.682, 7.533, 2.476], [6.103, 10.509, 5.633], [4.799, 3.843, 10.523], [7.07, 3.287, 8.394], [1.416, 6.548, 6.383], [1.093, 1.409, 1.826], [1.733, 10.299, 4.055], [3.034, 9.066, 9.434], [9.394, 7.328, 1.43], [3.929, 0.956, 8.807], [9.828, 5.431, 10.319], [6.55, 2.365, 5.744], [6.394, 0.676, 8.159], [10.494, 5.044, 2.992], [6.726, 7.549, 5.214], [6.625, 6.631, 1.95], [1.608, 5.499, 9.243], [2.219, 2.574, 10.007], [4.455, 3.514, 7.938], [7.264, 4.132, 1.165], [0.778, 2.15, 4.904], [10.254, 4.724, 5.808], [3.099, 9.267, 6.39], [9.069, 2.151, 6.191], [3.833, 6.277, 7.575], [7.152, 9.377, 2.736], [9.043, 2.358, 3.235], [7.601, 4.977, 4.324], [9.952, 3.27, 0.964], [0.399, 9.871, 6.157], [9.636, 7.438, 4.846], [6.495, 1.278, 2.941], [1.246, 7.77, 3.888]], "Sn": [[10.614, 9.161, 4.388], [5.494, 2.289, 9.284], [2.671, 0.42, 2.519], [0.307, 5.39, 7.691], [3.295, 8.259, 0.531], [0.332, 6.077, 4.547], [2.612, 5.842, 2.236], [3.129, 5.168, 5.912], [7.722, 0.758, 6.587], [1.793, 0.588, 5.735]], "Zn": [[10.682, 0.061, 1.054], [3.638, 5.134, 9.279], [8.168, 3.191, 4.702], [8.104, 2.429, 1.12], [2.678, 2.515, 8.046]]}}, "run_times": ["r²SCAN response to a field in our DFT code, 4 runs (98 to 103 atoms): 27 to 31 s each on one H100."]}